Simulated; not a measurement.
{"formula": "BaCa4Ag2", "space_group": "P2_1/m", "property": "relaxed structure and formation energy", "method": {"name": "r²SCAN", "program": "dft", "known_error": "On alloys and other crystals with few anions or none in our tests, it missed measured formation enthalpies by 0.05 eV per atom and volumes by 1.5% on average. Its competing phases and elements may have used any of our builds. Put on one zero, their energies agreed within 0.13 meV per atom in nine of ten, but about one magnetic run in fifty ended in another state."}, "notes": ["A learned potential took the relaxation's first steps, and DFT finished it. No distortion of lower symmetry was looked for, except any that an order of spins or orbitals brings, so the crystal may be unstable against one.", "The hull is built from a list of measured and predicted phases of these elements, in the same method. Most of those were relaxed by a learned potential and then loosely by DFT, which in a few left the potential's cell as it was.", "In our tests the cohesive energies of 22 transition metals missed by 0.4 eV per atom on average, and a compound carries its elements' errors in proportion.", "The states at the Fermi level are averaged over about 0.1 eV.", "A label such as Ca1 counts that element's sites, in the structure's order.", "The formation energy is relative to bcc Ba, fcc Ca and fcc Ag.", "Our list of phases has no other structure of this formula, so none was compared."], "caution": "Some of these results are doubtful; see the notes after them.", "values": {"formation_energy_eV_per_atom": -0.151, "energy_above_hull_meV_per_atom": 47, "cohesive_energy_eV_per_atom": 2.45, "band_gap_eV": 0.0, "states_at_fermi_level_per_eV_per_atom": 0.85, "unenhanced_sommerfeld_coefficient_mJ_per_K2_per_mol_of_atoms": 2.01, "density_g_per_cm3": 3.41, "volume_Å3_per_atom": 35.75, "magnetic_order": "ferromagnetic", "kind_of_order_is_decided_in_this_method": false, "net_moment_μB_per_formula_unit": 0.25, "dimensions_of_bonding": 3, "is_polar": false, "nearest_neighbours_Å": {"Ca–Ag": 3.1, "Ba–Ag": 3.38}, "neighbours": {"Ba": "4 Ag (1 at 3.38, 2 at 3.72 and 1 at 4.04 Å) and 6 Ca at 3.84 to 4.11 Å", "Ca1": "4 Ag (1 at 3.10, 1 at 3.13 and 2 at 3.61 Å, the nearest two 102° apart), 5 Ca (2 at 3.66, 2 at 3.69 and 1 at 4.01 Å) and 1 Ba at 3.84 Å", "Ca2": "2 Ag at 3.18 and 3.33 Å (120° apart), 7 Ca at 3.99 to 4.16 Å and 1 Ba at 4.03 Å", "Ca3": "4 Ag at 3.18 to 3.31 Å, 7 Ca at 3.49 to 4.16 Å and 2 Ba at 4.08 and 4.11 Å", "Ag1": "8 Ca at 3.10 to 3.61 Å and 1 Ba at 3.38 Å", "Ag2": "6 Ca at 3.13 to 3.33 Å and 3 Ba (2 at 3.72 and 1 at 4.04 Å)"}, "lowest_mixture_of_other_formulas": [{"formula": "Ca5Ag3", "space_group": "I4/mcm", "share_of_atoms": 0.571, "formation_energy_eV_per_atom": -0.257, "structure_is_from": "the Materials Project"}, {"formula": "Ca3Ag", "space_group": "Pnma", "share_of_atoms": 0.286, "formation_energy_eV_per_atom": -0.178, "structure_is_by_analogy": true}, {"formula": "Ba", "share_of_atoms": 0.143}], "energy_above_that_mixture_meV_per_atom": 47}, "structure": {"cell": {"a": 8.488, "b": 6.994, "c": 9.113, "beta": 112.31}, "sites": [["Ba", "2e", 0.0051, 0.25, 0.3489], ["Ca", "2e", 0.3464, 0.25, 0.7711], ["Ca", "2e", 0.6052, 0.25, 0.4839], ["Ca", "4f", 0.2446, 0.0004, 0.0814], ["Ag", "2e", 0.5826, 0.25, 0.127], ["Ag", "2e", 0.9829, 0.25, 0.7841]], "relaxed_in": "r²SCAN", "before_relaxation": {"source": "a calculated one from the Alexandria database", "space_group": "P2_1/m", "cell": {"a": 8.53, "b": 6.972, "c": 9.094, "beta": 112.24}, "sites": [["Ba", "2e", 0.006, 0.25, 0.3485], ["Ca", "2e", 0.3477, 0.25, 0.7691], ["Ca", "2e", 0.603, 0.25, 0.4835], ["Ca", "4f", 0.2435, 0.0006, 0.0818], ["Ag", "2e", 0.5823, 0.25, 0.1272], ["Ag", "2e", 0.9817, 0.25, 0.7782]]}}, "notes_on_the_results": {"notes": ["The magnetic order is undecided, since no order with opposed spins was tried. DFT often gives a metal weak moments that the real one lacks, so this one's may not be real."]}, "run_times": {"relaxation_and_ground_state": ["The learned potential PET-MAD, first guess at the structure, which DFT may not use (14 atoms): 12 s on 4 vCPUs (Intel Xeon).", "r²SCAN single point, 2 runs (14 atoms): 32 s (72 k-points, light settings) and 1.8 min (24 k-points, spin-polarised) on 4 vCPUs (Intel Xeon).", "r²SCAN single point, 2 runs (14 atoms, 72 k-points, spin-polarised, light settings): 32 to 38 s each on 16 vCPUs (Intel Xeon).", "r²SCAN relaxation, 3 runs (14 atoms): from 15 s (180 k-points, 4 steps) to 2.4 min (180 k-points, spin-polarised, 3 steps) on 16 vCPUs, summing to 3.4 min.", "r²SCAN single point with band energies (14 atoms, 180 k-points, bands at 165 k-points, spin-polarised): 2.5 min on 16 vCPUs (Intel Xeon).", "Together these used 2.0 vCPU-hours."]}}